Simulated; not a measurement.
{"formula": "KCuSe", "space_group": "Cmcm", "property": "refractive index and optical absorption", "method": {"name": "r²SCAN+rVV10 by independent particles, moved to HSE06's gap, without excitons, local fields, phonons or spin–orbit coupling", "program": "dft", "known_error": "In our tests on 54 crystals with direct gaps over 1.2 eV, it missed the refractive index measured below the gap by 3% on average, while Abbe numbers were about a quarter too high, and absorption near the edge was often only half the measured."}, "notes": ["The onsets share the error of HSE06's gap. In our tests on 80 compounds of Cu or Ag, HSE06 missed the measured gap by 0.35 eV on average, and was usually too narrow.", "The remaining notes are on the crystal's structure and ground state.", "r²SCAN+rVV10 puts Cu's and Ag's filled d levels too high, so such a compound's gap is typically 0.6 to 1.1 eV too narrow, and can close."], "structure": {"cell": {"a": 4.802, "b": 14.674, "c": 4.915}, "sites": [["K", "4c", 0, 0.3531, 0.25], ["Cu", "4a", 0, 0, 0], ["Se", "4c", 0, 0.1299, 0.25]], "relaxed_in": "r²SCAN+rVV10", "starting_structure": "a calculated one from the Alexandria database"}, "values": {"refractive_index_at_long_wavelengths": 2.12, "electronic_permittivity": 4.49, "refractive_index_at_589_nm": 2.34, "refractive_index_at_589_nm_by_polarisation": {"along a": 1.9, "along b": 2.25, "along c": 2.78}, "birefringence_at_long_wavelengths": 0.524, "birefringence_at_589_nm": 0.886, "abbe_number": null, "onset_of_direct_absorption_at_1_per_μm_eV": 2.62, "onset_above_band_gap_eV": 0.1, "onset_of_direct_absorption_at_10_per_μm_eV": 2.69, "direct_absorption_at_589_nm_per_μm": 0, "efficiency_of_an_ideal_solar_cell_0.5_μm_thick_by_direct_absorption_percent": 9.7}, "ground_state": {"method": "r²SCAN+rVV10", "program": "dft", "energy_above_hull_meV_per_atom": 29, "magnetic_order": "none"}, "notes_on_the_results": {"notes": ["Every transition is moved up by 0.87 eV, which makes the least direct gap 2.62 eV, as in HSE06. The band gap in HSE06 is 2.53 eV, and without phonons nothing is absorbed between the two.", "The transition across r²SCAN+rVV10's least direct gap, at Γ, is allowed: its Kane energy 2|p|²/m is 3.48 eV, as a mean over polarisations (0.00 along a, 0.00 along b and 10 along c).", "Some polarisation reaches 1 per μm at 2.62 eV, and at 3.91 eV all of them do, a spread of 1.28 eV. By axis, it is first reached at 3.63 eV along a, 3.91 eV along b and 2.62 eV along c.", "Up to 10 eV, the mean ε₂, smoothed by 0.1 eV, has 5 peaks, of which the lowest in energy and the most prominent are 4.2 at 3.1 eV, 7.5 at 5.3 eV, 5.0 at 7.0 eV and 2.7 at 9.2 eV.", "The mean index rises by 0.3848 from 656 to 486 nm, for an Abbe number of 3.5, which doesn't count, since the crystal absorbs at or near those wavelengths.", "Sunlight (AM1.5G) offers 5.9 mA/cm² above the band gap of 2.53 eV, of which a film 500 nm thick on a mirror, with no reflection at its front, absorbs 4.8 by direct transitions. With only the radiative loss of a perfect absorber with that gap, a film's efficiency would be 9.7%.", "The remaining notes are on the crystal's structure and ground state.", "Another structure of this formula, a measured one (COD 7221372) in space group P6_3/mmc, lies 18 meV per atom below the crystal."]}, "run_times": {"this_property": ["HSE06 single point with band energies (6 atoms, 75 k-points, bands at 2 k-points): 21 s on 16 vCPUs (Intel Xeon).", "r²SCAN+rVV10 single point with independent-particle optics (6 atoms, 120 k-points, 60-point k-mesh for the optics, 76 bands, k·p interpolation between the k-points): 40 s on 4 vCPUs (Intel Xeon).", "r²SCAN+rVV10 single point with independent-particle optics (6 atoms, 120 k-points, 1 k-point for the optics, 12 empty bands): 22 s on 4 vCPUs (Intel Xeon).", "Together these used 9.7 vCPU-minutes."]}}